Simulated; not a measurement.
{"title": "On bare bixbyite In₂O₃(111), one In atom takes 3 Cl and then 2 N₂H₄", "sort": "ligand addition", "process": "A model of a step in thermal atomic layer etching. Materials and reagents are varied systematically, so this pair needn't be a known or workable etch.", "surface": "bare bixbyite In₂O₃(111). The reacting atom is one of the top In atoms, chosen for its low coordination. It starts with 5 O as neighbours.", "notation": "Each energy is that of its equation's right side less the left, so it's negative where energy is released. What isn't in square brackets is a gas.", "series": [{"series": "On oxides, a metal atom takes 3 Cl and then 2 N₂H₄", "what_changes": "the surface", "here": "bare bixbyite In₂O₃(111)"}, {"series": "On the (111) face of a bixbyite oxide, a metal atom takes 3 Cl and then 2 N₂H₄", "what_changes": "the compound", "here": "In₂O₃"}, {"series": "On bare bixbyite In₂O₃(111), one In atom takes 3 Cl and then 2 of a neutral base", "what_changes": "the ligand", "here": "N₂H₄"}, {"series": "On bare bixbyite In₂O₃(111), one In atom takes 3 Cl and then one N₂H₄ after another", "what_changes": "their number", "here": 2}], "method": {"slab": "The slab was cut from the bulk crystal, with 3 trilayers, of which the lowest is held. Its back is bare and relaxed. For this record DFT relaxed all but the 40 held atoms of the slab's 120 (In₄₈O₇₂), in a periodic cell of 14.32 by 14.32 Å at 120° (1.78 nm²) that is 27.5 Å high.", "dft": "Plane-wave PAW DFT in our DFT code, with a cutoff of 570 eV (around which the plane waves fade out), the Γ point alone, Gaussian smearing of 0.02 eV and a dipole correction. Each gas is one molecule in a box, at the same cutoff. Structures were converged on r²SCAN+rVV10's own forces, to 0.03 eV/Å unless a doubt says otherwise, by our optimiser, in which a learned potential only chooses the next point. Each energy is then a single point with a search for lower electronic states, magnetic ones included. The values in HSE06-D3(BJ), rev-vdW-DF2, RPBE and ωB97M-V are such single points on r²SCAN+rVV10's structures, and not those methods' own minima or saddles. RPBE has no dispersion term, so can put a state that dispersion binds, as it does a large adsorbed molecule, far too high.", "search": "Each changed surface was searched with the potential PET-MAD-S 1.6, learned from r²SCAN without spin, with D3(BJ) added, in 480 to 816 relaxations from random starts, short hot dynamics, ligands placed anew, hops of anions and hops of protons. Only forms in which every ligand is whole and bonded to the reacting atom, and no other metal atom has moved by over 1.6 Å, were counted. Those counts include a deeper search, from new starts and with more moves of anions, for the surface with 3 Cl and 1 N₂H₄ on its In atom and 3 H on its O atoms, the surface with 3 Cl and 2 N₂H₄ on its In atom and 3 H on its O atoms and the surface without its In atom and with 3 H in its place. Some of its starts had the Cl and OH where other ligands' searches had put them. The vacancy was also searched without the limit on moves, which gained 0.1 eV at most. More starts were then made from these states' forms and their relatives' (with other ligands, or more or fewer, on this slab or a like one), and most were first relaxed and ranked with a second learned potential. Such a start led DFT to the given form of [the surface with 3 Cl and 1 N₂H₄ on its In atom and 3 H on its O atoms]. This record's counts and times leave out that ranking, and the starts that weren't kept. Molecules' shapes and spins were searched with the learned potential OrbMol-v2. DFT relaxed the lowest one or few of each, and its own lowest is given. A lower form may exist.", "crystal": "The bulk crystal is In₂O₃ in the space group Ia-3, relaxed in r²SCAN+rVV10, with a 3×3×3 mesh of k-points."}, "known_errors": ["This sort of step hasn't been checked against measurements on surfaces.", "A search with twice the effort and another seed led DFT to a form of one of the changed surfaces over 0.1 eV lower in 11 of 46 repeated cases (by up to 1.33 eV). Those repeats were made without any deeper search. On halides, slabs with 1.5 to 2.1 times the atoms changed 12 cases' energies by 0.076 eV on average (2.1% of their mean size), and by at most 0.22. VASP, on the same structures and where it found the same total moments, changed 26 cases' energies by 0.035 eV on average (1.3% of their mean size), and by at most 0.18. A finer k-mesh changed 24 cases' energies by 0.007 eV on average (0.2% of their mean size), and by at most 0.08.", "With two or more ligands on the atom, one search alone can miss a far lower form. ", "Molecules and crystals passed our check of the changes between like cases, against measured or tabulated enthalpies, which include the vibrations that these energies lack. r²SCAN+rVV10's mean errors, with their shares of the enthalpies' mean size, were 0.17 eV (5%) for 19 sublimations of halides, 0.10 eV (9%) for 13 gaseous dimers and adducts, 0.31 eV (33%) for 9 gas reactions that each exchange two to four F for Cl (half of it from InF₃ alone) and 0.33 eV (35%) for 4 reactions that form gaseous acetylacetonates. In the first two groups its values mostly lie above the enthalpies. On r²SCAN+rVV10's structures the four shares were 4, 8, 50 and 52% in HSE06-D3(BJ); 11, 10, 39 and 46% in rev-vdW-DF2; 43, 42, 41 and 53% in RPBE; 4, 5, 35 and 24% in ωB97M-V.", "Energies are electronic ones, extrapolated to no smearing, with no zero-point, thermal or entropy terms and no spin–orbit coupling. They hold for this slab and coverage, and the slab's size wasn't varied for this case.", "These are differences between minima. No barrier was calculated, nor any decomposition of the ligands, and each gas is the one written molecule, though some would condense or form larger ones."], "values": [{"quantity": "energy to take up the last ligand", "definition": "[the surface with 3 Cl and 1 N₂H₄ on its In atom and 3 H on its O atoms] + N₂H₄ → [the surface with 3 Cl and 2 N₂H₄ on its In atom and 3 H on its O atoms]", "eV": {"r²SCAN+rVV10": -1.09, "HSE06-D3(BJ)": -1.13, "rev-vdW-DF2": -1.12, "ωB97M-V": -0.83}}, {"quantity": "energy for the atom to leave with its ligands", "definition": "[the surface with 3 Cl and 2 N₂H₄ on its In atom and 3 H on its O atoms] → [the surface without its In atom and with 3 H in its place] + InCl₃(N₂H₄)₂", "eV": {"r²SCAN+rVV10": 3.65, "HSE06-D3(BJ)": 3.71, "rev-vdW-DF2": 3.09, "RPBE": 1.15, "ωB97M-V": 3.64}, "agreement": "The 4 methods with dispersion agree on the sign, and span 0.62 eV, or 17% of r²SCAN+rVV10's value. RPBE, without dispersion, has the same sign as r²SCAN+rVV10."}, {"quantity": "energy of the whole removal from this site", "definition": "[the starting surface] + 3 HCl + 2 N₂H₄ → [the surface without its In atom and with 3 H in its place] + InCl₃(N₂H₄)₂", "eV": {"r²SCAN+rVV10": -3.85, "HSE06-D3(BJ)": -3.76, "rev-vdW-DF2": -3.48, "RPBE": -3.1, "ωB97M-V": -3.71}, "agreement": "The 4 methods with dispersion agree on the sign, and span 0.37 eV, or 10% of r²SCAN+rVV10's value. RPBE, without dispersion, has the same sign as r²SCAN+rVV10."}, {"quantity": "energy of the whole removal from the bulk crystal", "definition": "[one In atom's share of the bulk crystal] + 3 HCl + 2 N₂H₄ → InCl₃(N₂H₄)₂ + 1.5 H₂O", "eV": {"r²SCAN+rVV10": -2.62, "HSE06-D3(BJ)": -2.61, "rev-vdW-DF2": -2.56, "RPBE": -2.78, "ωB97M-V": -2.53}, "agreement": "The 4 methods with dispersion agree on the sign, and span 0.09 eV, or 3% of r²SCAN+rVV10's value. RPBE, without dispersion, has the same sign as r²SCAN+rVV10."}], "notes": ["In the search for the surface with 3 Cl and 1 N₂H₄ on its In atom and 3 H on its O atoms, the learned potential met a form 0.40 eV below the given one, in which a ligand was no longer bonded to the reacting atom, and which DFT didn't calculate. That form was passed over, so the state may be metastable.", "With 3 Cl and 1 N₂H₄, 1 Cl lies under the surface, and no way there was calculated. So that state's energy isn't that of binding on top.", "With 3 Cl and 1 N₂H₄, 2 of the surface's own O have changed site. That state's energy includes this, on which the methods can differ much.", "With 3 Cl and 1 N₂H₄, a ligand is mainly bonded to a neighbouring In atom.", "In the search for the surface with 3 Cl and 2 N₂H₄ on its In atom and 3 H on its O atoms, the learned potential met a form 0.10 eV below its own lowest, in which a ligand was no longer bonded to the reacting atom, and which DFT didn't calculate. That form was passed over, so the state may be metastable.", "With 3 Cl and 2 N₂H₄, the In atom has moved 5.1 Å from its site, and is already partly removed."], "states": {"about": "All of these are r²SCAN+rVV10's, unless a key names another method. An atom's number is its place in the cell, and a bonded neighbour is any atom within about 1.3 times the sum of the covalent radii. A slab's gap and edges are those of the whole thin slab at its k-points, surface states and underside included, so they aren't the material's own. Where a molecule has no bound empty level, its LUMO is a state of its box. The dipole is the whole cell's, and is positive where its positive end is on top. Numbers differ from state to state. Positions are those of the reacting atom, its ligands and their bonded neighbours, or of the atoms around a vacancy, with the vacuum along +z.", "each": [{"state": "the starting surface", "formula": "In₄₈O₇₂", "bonded_neighbours_Å": {"In107": "O116 2.10, O78 2.13, O109 2.13, O110 2.15, O89 2.30"}, "bonds_that_tie_it_to_the_surface_Å": {"In107": [2.1, 2.13, 2.13, 2.15, 2.3]}, "bader_charges_e": {"In107": 1.91}, "gap_eV": {"r²SCAN+rVV10": 1.42, "HSE06-D3(BJ)": 2.39}, "band_edges_from_the_vacuum_eV": {"r²SCAN+rVV10": {"highest_filled": -6.51, "lowest_empty": -5.09}, "HSE06-D3(BJ)": {"highest_filled": -7.19, "lowest_empty": -4.8}}, "dipole_e_Å": 0.0, "positions_Å": "O78 5.51 3.12 10.99; O89 3.23 4.23 12.35; In107 5.17 3.21 13.09; O109 6.97 2.15 13.48; O110 5.53 5.29 13.48; O116 3.66 1.83 13.58"}, {"state": "the surface with 3 Cl and 1 N₂H₄ on its In atom and 3 H on its O atoms", "formula": "In₄₈N₂H₇O₇₂Cl₃", "other_starts_relaxed_by_dft_lie_higher_by_eV": [0.59, 0.68, 0.73], "bonded_neighbours_Å": {"In107": "O116 2.07, O110 2.10, O89 2.25, N127 2.28, Cl126 2.57, Cl124 2.85", "H121": "O109 0.96", "H122": "O78 0.96", "H123": "O120 0.96"}, "bonds_that_tie_it_to_the_surface_Å": {"In107": [2.07, 2.1, 2.25]}, "ligands'_bonds_to_metal_atoms_Å": ["Cl: Cl124–In99 2.83, Cl124–In106 2.65, Cl124–In107 2.85", "Cl: Cl125–In102 2.72, Cl125–In105 2.83, Cl125–In107 3.19", "Cl: Cl126–In55 2.63, Cl126–In60 2.63, Cl126–In107 2.57", "N₂H₄: N127–In107 2.28"], "rise_from_its_starting_place_Å": 0.73, "bader_charges_e": {"In107": 1.86, "Cl124": -0.67, "Cl125": -0.71, "Cl126": -0.69, "N127": -0.78, "sum over the ligands": -1.95}, "gap_eV": {"r²SCAN+rVV10": 1.44, "HSE06-D3(BJ)": 2.41}, "dipole_e_Å": 0.51}, {"state": "the surface with 3 Cl and 2 N₂H₄ on its In atom and 3 H on its O atoms", "formula": "In₄₈N₄H₁₁O₇₂Cl₃", "other_starts_relaxed_by_dft_lie_higher_by_eV": [0.21, 0.28, 0.3, 0.38, 0.93, 1.02], "bonded_neighbours_Å": {"In107": "O113 2.18, N131 2.27, N125 2.40, Cl137 2.40, Cl124 2.58, Cl123 2.63", "H121": "O109 1.00", "H122": "O110 0.97", "H138": "O116 0.97"}, "bonds_that_tie_it_to_the_surface_Å": {"In107": [2.18]}, "ligands'_bonds_to_metal_atoms_Å": ["Cl: Cl123–In99 2.57, Cl123–In107 2.63", "Cl: Cl124–In96 2.62, Cl124–In107 2.58", "N₂H₄: N125–In107 2.40, N126–In108 2.52", "N₂H₄: N131–In107 2.27", "Cl: Cl137–In107 2.40"], "rise_from_its_starting_place_Å": 2.61, "bader_charges_e": {"In107": 1.77, "Cl123": -0.66, "Cl124": -0.65, "N125": -0.83, "N131": -0.83, "Cl137": -0.66, "sum over the ligands": -1.69}, "gap_eV": {"r²SCAN+rVV10": 1.51, "HSE06-D3(BJ)": 2.5}, "band_edges_from_the_vacuum_eV": {"r²SCAN+rVV10": {"highest_filled": -6.49, "lowest_empty": -4.98}, "HSE06-D3(BJ)": {"highest_filled": -7.21, "lowest_empty": -4.71}}, "dipole_e_Å": 0.03, "positions_Å": "In96 5.41 -2.81 12.64; In99 7.19 0.00 12.88; In107 5.38 -1.13 15.70; In108 1.53 -2.92 13.11; O109 6.97 2.18 13.29; O110 5.50 5.59 13.57; O113 5.24 -0.79 13.55; O116 3.52 1.75 13.72; H121 6.44 2.56 12.54; H122 5.48 4.65 13.36; Cl123 7.88 -0.39 15.32; Cl124 5.98 -3.56 15.09; N125 3.13 -1.96 15.82; N126 2.77 -3.26 15.27; H127 2.47 -1.31 15.32; H128 3.00 -1.97 16.83; H129 3.61 -3.84 15.30; H130 2.07 -3.69 15.87; N131 4.72 1.01 16.09; N132 5.73 2.06 16.18; H133 4.22 1.03 16.97; H134 4.09 1.33 15.34; H135 6.13 2.14 15.24; H136 6.48 1.68 16.75; Cl137 5.50 -1.47 18.07; H138 4.21 2.32 13.34"}, {"state": "N₂H₄", "formula": "N₂H₄", "other_starts_relaxed_by_dft_lie_higher_by_eV": [0.12], "bader_charges_e": {"N1": -0.69}}, {"state": "the surface without its In atom and with 3 H in its place", "formula": "In₄₇H₃O₇₂", "other_starts_relaxed_by_dft_lie_higher_by_eV": [0.07, 0.17], "bonded_neighbours_Å": {"H120": "O108 1.00", "H121": "O109 0.97", "H122": "O115 0.96", "O108": "H120 1.00, In106 2.19, In99 2.20", "O78": "In60 2.15, In55 2.18, In63 2.21", "O89": "In102 2.10, In105 2.11, In63 2.19", "O109": "H121 0.97, In104 2.14, In102 2.18", "O115": "H122 0.96, In93 2.16, In105 2.16"}, "gap_eV": {"r²SCAN+rVV10": 1.46, "HSE06-D3(BJ)": 2.44}, "dipole_e_Å": 0.03, "positions_Å": "O78 5.58 3.09 11.04; O89 3.15 4.25 12.43; O108 6.95 2.18 13.29; O109 5.50 5.57 13.58; O115 3.37 1.67 13.91; H120 6.40 2.57 12.55; H121 5.46 4.63 13.36; H122 4.22 2.13 13.91"}, {"state": "InCl₃(N₂H₄)₂", "formula": "InN₄H₈Cl₃", "bonded_neighbours_Å": {"In1": "N11 2.30, N5 2.30, Cl4 2.39, Cl3 2.39, Cl2 2.40"}, "bader_charges_e": {"In1": 1.71, "Cl2": -0.67, "Cl3": -0.66, "Cl4": -0.66, "N5": -0.76, "N11": -0.76}, "homo_lumo_gap_eV": {"r²SCAN+rVV10": 4.69, "HSE06-D3(BJ)": 5.57}, "positions_Å": "In1 8.10 9.14 8.59; Cl2 10.24 8.13 8.17; Cl3 6.74 8.20 10.32; Cl4 7.46 11.02 7.26; N5 9.13 10.57 10.06; N6 10.18 11.41 9.47; H7 9.57 10.07 10.83; H8 8.47 11.21 10.49; H9 9.71 11.86 8.68; H10 10.81 10.74 9.03; N11 7.17 7.65 7.11; N12 7.34 6.25 7.46; H13 6.17 7.81 7.00; H14 7.57 7.77 6.18; H15 8.35 6.14 7.58; H16 6.97 6.19 8.41"}, {"state": "HCl", "formula": "HCl", "bonded_neighbours_Å": {"H1": "Cl2 1.28"}, "bader_charges_e": {"H1": 0.29, "Cl2": -0.29}}, {"state": "H₂O", "formula": "H₂O", "bonded_neighbours_Å": {"H1": "O2 0.96"}, "bader_charges_e": {"H1": 0.57, "O2": -1.14}}]}, "run_times": ["r²SCAN+rVV10 relaxation in our DFT code, with the learned potential PET-MAD choosing the steps, 24 runs (120 to 138 atoms): 43 to 370 s each on 16 vCPUs (AMD EPYC, AMD EPYC 9755, Intel Xeon, Intel Xeon 6975P-C).", "r²SCAN+rVV10 single point in our DFT code, with a search for lower electronic states, 24 runs (120 to 138 atoms): 70 to 320 s each on 16 vCPUs (AMD EPYC, AMD EPYC 9755, AMD EPYC 9R45, Intel Xeon, Intel Xeon 6975P-C).", "search for low forms with the learned potential PET-MAD and D3(BJ), 25 runs (122 to 150 atoms): 722 to 8,213 s each on 16 vCPUs (AMD EPYC, Intel Xeon).", "search for low forms with the learned potential PET-MAD and D3(BJ), 2 runs (120 to 122 atoms): 1,525 to 2,192 s each on 32 vCPUs (AMD EPYC).", "rev-vdW-DF2 single point in our DFT code, with a search for lower electronic states, 5 runs (120 to 138 atoms): 56 to 152 s each on 16 vCPUs (AMD EPYC, AMD EPYC 9755, Intel Xeon).", "RPBE single point in our DFT code, with a search for lower electronic states, 5 runs (120 to 138 atoms): 35 to 117 s each on 16 vCPUs (AMD EPYC, AMD EPYC 9755, Intel Xeon).", "HSE06-D3(BJ) single point in our DFT code, with a search for lower electronic states, 4 runs (120 to 138 atoms): 15 to 40 s each on one H100.", "ωB97M-V single point in our DFT code, with a search for lower electronic states, 2 runs (120 to 122 atoms): 31 to 50 s each on one H200.", "ωB97M-V single point in our DFT code, with a search for lower electronic states, 3 runs (122 to 138 atoms): 39 to 44 s each on one H100.", "search for a molecule's low forms with the learned potential OrbMol-v2, 4 runs (2 to 16 atoms): 8 to 59 s each on 8 vCPUs (AMD EPYC).", "r²SCAN+rVV10 relaxation of a molecule in our DFT code, with the learned potential OrbMol-v2 choosing the steps, 5 runs (2 to 16 atoms): 13 to 35 s each on 16 vCPUs (AMD EPYC).", "r²SCAN+rVV10 single point of a molecule in our DFT code, with a search for lower electronic states, 4 runs (2 to 6 atoms): 27 to 37 s each on 8 vCPUs (AMD EPYC).", "rev-vdW-DF2 single point of a molecule in our DFT code, with a search for lower electronic states, 3 runs (2 to 6 atoms): 18 to 45 s each on 8 vCPUs (AMD EPYC).", "RPBE single point of a molecule in our DFT code, with a search for lower electronic states, 3 runs (2 to 6 atoms): 9 to 24 s each on 8 vCPUs (AMD EPYC).", "HSE06-D3(BJ) single point of a molecule in our DFT code, with a search for lower electronic states, 3 runs (2 to 6 atoms): 17 to 21 s each on 8 vCPUs (AMD EPYC).", "ωB97M-V single point of a molecule in our DFT code, with a search for lower electronic states, 3 runs (2 to 6 atoms): 60 to 74 s each on 8 vCPUs (AMD EPYC).", "HSE06-D3(BJ) single point in our DFT code, with a search for lower electronic states (122 atoms): 17 s on one H200.", "r²SCAN+rVV10 single point of a molecule in our DFT code, with a search for lower electronic states (16 atoms): 33 s on 16 vCPUs (AMD EPYC).", "rev-vdW-DF2 single point of a molecule in our DFT code, with a search for lower electronic states (16 atoms): 25 s on 16 vCPUs (AMD EPYC).", "RPBE single point of a molecule in our DFT code, with a search for lower electronic states (16 atoms): 23 s on 16 vCPUs (Intel Xeon 6975P-C).", "HSE06-D3(BJ) single point of a molecule in our DFT code, with a search for lower electronic states (16 atoms): 28 s on 16 vCPUs (AMD EPYC).", "ωB97M-V single point of a molecule in our DFT code, with a search for lower electronic states (16 atoms): 128 s on 16 vCPUs (AMD EPYC).", "r²SCAN+rVV10 single point of the bulk crystal in our DFT code, with a search for lower electronic states (40 atoms): 20 s on 16 vCPUs (AMD EPYC).", "rev-vdW-DF2 single point of the bulk crystal in our DFT code, with a search for lower electronic states (40 atoms): 20 s on 16 vCPUs (Intel Xeon).", "RPBE single point of the bulk crystal in our DFT code, with a search for lower electronic states (40 atoms): 14 s on 16 vCPUs (Intel Xeon).", "HSE06-D3(BJ) single point of the bulk crystal in our DFT code, with a search for lower electronic states (40 atoms): 23 s on one H100.", "ωB97M-V single point of the bulk crystal in our DFT code, with a search for lower electronic states (40 atoms): 45 s on one H200."]}